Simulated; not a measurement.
{"formula": "Ti3Se4", "space_group": "C2/m", "property": "dilute substitutional solute", "of": {"solute": "Pt"}, "method": {"name": "r²SCAN supercell, relaxed in a fixed cell and corrected for its strain", "program": "dft", "known_error": "In pure non-magnetic metals, plain r²SCAN missed 22 measured heats of solution by 0.13 eV on average and up to 0.5, 32 changes of volume by 0.6 Å³ and up to 3.8, with transition metals' the worst, and 18 bindings with a vacancy by 0.07 eV and up to 0.2, and all three heats at saturation were 0.3 to 0.7 eV too high; no compound was checked; no magnet was checked in this functional."}, "notes": ["One atom of Pt took the place of one of Se or Ti in an antiferromagnetic supercell of 70 atoms that repeats every 11.4 Å, and the atoms were relaxed in the fixed cell. Each of four unlike sites was calculated.", "An element's sites are numbered in the order in which the structure lists them.", "The remaining notes are on the crystal's structure and ground state.", "A real form can lie above another if it is made at high pressure or temperature. DFT can also misrank two forms, as r²SCAN puts rutile above anatase, and hcp Co above bcc.", "Without a U, r²SCAN can turn an insulating sulfide or selenide with moments into a metal, as r²SCAN did GaV₄S₈ in our tests, though most such metals had no gap in HSE06 either.", "r²SCAN can give a metal moments that are too large, or that the real one lacks, and can choose the wrong order."], "caution": "The crystal's structure or ground state is in some doubt; see the notes after the results.", "values": {"replaces": "Se", "site": ["Se", "4i", 0.3656, 0, 0.0292], "heat_of_solution_from_its_element_eV": 0.08, "chemical_potential_of_the_replaced_atom_for_that_heat_from_its_element_eV": -1.81, "heat_of_solution_at_saturation_eV": 1.29, "change_of_volume_Å3_per_solute_atom": -4.3}, "structure": {"cell": {"a": 13.638, "b": 3.614, "c": 6.459, "beta": 117.57}, "sites": [["Ti", "2a", 0, 0, 0], ["Ti", "4i", 0.2523, 0, 0.2944], ["Se", "4i", 0.1133, 0, 0.4523], ["Se", "4i", 0.3656, 0, 0.0292]], "relaxed_in": "r²SCAN", "starting_structure": "a calculated one from the Materials Project"}, "ground_state": {"method": "r²SCAN", "program": "dft", "energy_above_hull_meV_per_atom": 10, "magnetic_order": "antiferromagnetic", "kind_of_order_is_decided_in_this_method": false}, "notes_on_the_results": {"notes": ["Its heat of solution on Se2 is 0.08 eV, counted from fcc Pt (space group Fm-3m). That is for the growth of the host that favours the solute most, with a chemical potential, counted from the element at 0 K, of −1.81 eV for Se, in equilibrium with solid TiSe (structure by analogy). The heat would be 0.53 eV on Se1, 1.31 eV on Ti2 and 1.35 eV on Ti1, in the growth that favours each. So those differences needn't be site preferences. The Pt prefers the site of Se2 to that of Ti2 by 1.77 eV where the host is grown poorest in Se, and the site of Se2 to that of Ti2 by 0.82 eV where it is poorest in Ti. At saturation the heat on Se2 is 1.29 eV, with chemical potentials, counted from the elements at 0 K, of −1.09 eV for Pt and −1.69 eV for Se, in equilibrium with solid Ti₃Pt₅ from the Materials Project and solid TiPt from the Materials Project. The higher the heat at saturation, the less dissolves.", "With the Pt on Se2, relaxing moves the nearest atoms: 5 Ti by 0.03 Å inwards on average. The Pt ends 0.04 Å off the site, and as nearest neighbours has 5 Ti at 2.64 to 2.71 Å. By the cell's stress and the host's bulk modulus, each atom of Pt would shrink the crystal by 4.3 Å³, or 21% of a mean atom's volume. The Pt itself has next to no moment. The cell has a net moment of 0.12 μB.", "On Se1 the Pt would change the volume by −5.8 Å³, has next to no moment, and has 4 Ti at 2.57 to 2.76 Å and 1 Se at 2.91 Å. On Ti2 it would change the volume by +0.8 Å³, ends 0.66 Å off the site, has next to no moment, and has 3 Se at 2.41 to 2.52 Å and 2 Ti at 2.69 Å. On Ti1 it would change the volume by −1.8 Å³, has a moment of 0.15 μB, and has 6 Se at 2.62 to 2.66 Å and 2 Ti at 3.03 Å.", "No site between the atoms was calculated. Each cell was relaxed again after the Pt had been pushed 0.3 Å off its place, so that no symmetry could hold it. That gained no more than 0.02 eV. A lower form may still have been missed. Zero-point motion and the entropy of vibrations are left out.", "The remaining notes are on the crystal's structure and ground state.", "The crystal lies 10 meV per atom above another structure of this formula, one from the Materials Project in space group P6_3/m.", "The magnetic order is undecided, since the lowest states are too close to rank with confidence."]}, "run_times": {"this_property": ["Choice of a supercell: 2 s on 16 vCPUs (AMD EPYC).", "r²SCAN single point (14 atoms, 625 k-points, spin-polarised): 43 s on 16 vCPUs (AMD EPYC).", "r²SCAN single point, 17 runs (spin-polarised): from 35 s (14 atoms, 625 k-points) to 16 min (70 atoms, 5×5×5 k-mesh) on 16 vCPUs (AMD EPYC), summing to 1.8 h.", "r²SCAN relaxation in a fixed cell, 12 runs (70 atoms, 18 k-points, spin-polarised): from 1.9 min (5 steps) to 9.2 min (8 steps) on 16 vCPUs (AMD EPYC), summing to 71 min.", "Together these used 47 vCPU-hours.", "Its runs, timed or not, include those on the perfect crystal, but not any shared ones behind its elements' energies and its competing phases."]}}